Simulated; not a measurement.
{"formula": "BiMn2O5", "space_group": "Pbam", "property": "the elastic constants, and the bulk, shear and Young's moduli", "method": {"name": "small strains, starting from the crystal as relaxed in revTPSS", "program": "VASP 6.6.1", "run_in": "revTPSS", "as_run": ["VASP strained the relaxed crystal, in revTPSS."], "by_quantity": ["bulk modulus: revTPSS, Hill's mean"], "in_general": "The cell is strained slightly along each independent direction, its atoms are relaxed, and the elastic constants are read from the stresses, in the ground state's own method and magnetic order. The moduli are Hill's means for a dense polycrystal at 0 K. They say how a perfect crystal gives at first, and nothing of when it yields or breaks. Our DFT code, VASP or ABINIT gives the forces and stresses, and our own scripts fit the constants to them. Outside our DFT code they also relax the atoms, and they correct VASP's stress for its cutoff."}, "notes": ["VASP strained the relaxed crystal, in revTPSS."], "values": {"bulk_modulus_in_GPa": 151, "shear_modulus_in_GPa": 71, "Young's_modulus_in_GPa": 185}, "structure": {"cell": {"a": 7.481, "b": 8.596, "c": 5.731}, "sites": [["Bi", "4g", 0.1506, 0.3307, 0], ["Mn", "4e", 0, 0, 0.2595], ["Mn", "4h", 0.0949, 0.6485, 0.5], ["O", "4f", 0, 0.5, 0.2839], ["O", "4g", 0.1568, 0.0536, 0], ["O", "4h", 0.1486, 0.0713, 0.5], ["O", "8i", 0.1084, 0.7979, 0.2533]], "relaxed_in": "revTPSS", "starting_structure": "a measured one from the Crystallography Open Database"}, "notes_on_the_results": {"notes": ["Elastic constants in GPa (atoms relaxed under strains of about 1%, x along a and y in the plane of a and b): C₁₁ = 171, C₁₂ = 107, C₁₃ = 101, C₂₂ = 310, C₂₃ = 124, C₃₃ = 279, C₄₄ = 81.0, C₅₅ = 73.7, C₆₆ = 67.8.", "A polycrystal, by Hill's mean: bulk modulus 151 GPa, shear modulus 71.5 GPa, Young's modulus 185 GPa, Poisson's ratio 0.30."]}, "run_times": {"this_calculation": ["The learned potential PET-OMat, finite-difference Hessian to precondition DFT's relaxation, 7 runs (64 atoms): 19 to 25 s each on 4 vCPUs (Intel Xeon), summing to 2.7 min.", "VASP, revTPSS relaxation in a fixed cell for the elastic constants, 7 runs (64 atoms, 36 k-points, spin-polarised): from 3.9 h (6 steps) to 8.0 h (11 steps) on 32 vCPUs, summing to 43 h.", "Together these used 1376 vCPU-hours."]}}